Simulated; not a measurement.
{"formula": "KEuPS4", "space_group": "Pnma", "property": "electronic permittivity and Born charges", "method": {"name": "HSE06 perturbation theory, with the ions held, on the structure from r²SCAN+rVV10, in its magnetic order", "program": "dft", "known_error": "In our tests of HSE06 on 15 magnetic insulators, beside four in which it gave no value or didn't finish, the electronic permittivity was typically 6% from the measured one, and no crystal's mean error was much over 10%, except in two compounds of Eu, whose values were 20 and 51% too high."}, "notes": ["The indices and the reflectance, at normal incidence, hold well below the gap and above the vibrations, and the polarisability is by Clausius and Mossotti's relation. A single permittivity is a mean over directions, and the single index and the reflectance follow from the mean electronic permittivity. The principal indices are listed lowest first, and the birefringence is their spread.", "Tensors have x along a and y in the plane of a and b, and a Born tensor is that of the atom at its site's listed position, with a row for each direction of the field. An element's sites are numbered in the structure's order.", "The structure's stability wasn't tested in HSE06.", "The remaining notes are on the crystal's structure and ground state.", "r²SCAN can make the volume of a compound of divalent Eu 5% too small.", "r²SCAN puts europium's filled 4f states too high, so the real gap may be much wider than r²SCAN's.", "r²SCAN+rVV10 can choose the wrong magnetic order, or give one to a crystal that really has none."], "caution": "Some of these results are doubtful; see the notes after them.", "structure": {"cell": {"a": 16.644, "b": 6.581, "c": 6.42}, "sites": [["K", "4c", 0.2115, 0.25, 0.0181], ["Eu", "4c", 0.4782, 0.25, 0.205], ["P", "4c", 0.4022, 0.25, 0.719], ["S", "4c", 0.0232, 0.25, 0.8465], ["S", "4c", 0.3319, 0.25, 0.4606], ["S", "8d", 0.1212, 0.5012, 0.4002]], "relaxed_in": "r²SCAN+rVV10", "starting_structure": "a measured one from the Crystallography Open Database"}, "values": {"electronic_permittivity": 4.0, "refractive_index": 2.0, "principal_refractive_indices": [1.903, 2.042, 2.055], "birefringence": 0.152, "reflectance_below_the_gap": 0.111, "electronic_polarisability_Å3_per_formula_unit": 21.0, "electronic_permittivity_tensor": [[3.62, 0, 0], [0, 4.17, 0], [0, 0, 4.22]], "born_charges_e": [{"site": "K", "mean": 1.36, "tensor": [[1.69, 0, -0.06], [0, 1.23, 0], [-0.04, 0, 1.16]]}, {"site": "Eu", "mean": 2.18, "tensor": [[1.51, 0, -0.02], [0, 2.39, 0], [0.06, 0, 2.66]]}, {"site": "P", "mean": 2.4, "tensor": [[1.79, 0, 0.35], [0, 2.46, 0], [0.16, 0, 2.94]]}, {"site": "S1", "mean": -1.56, "tensor": [[-1.66, 0, -0.23], [0, -1.36, 0], [-0.26, 0, -1.65]]}, {"site": "S2", "mean": -1.49, "tensor": [[-1.36, 0, -0.57], [0, -0.96, 0], [-0.51, 0, -2.16]]}, {"site": "S3", "mean": -1.44, "tensor": [[-0.98, 0.05, 0.01], [0.06, -1.88, 0.4], [-0.05, 0.36, -1.47]]}]}, "ground_state": {"method": "r²SCAN+rVV10", "program": "dft", "energy_above_hull_meV_per_atom": 0, "magnetic_order": "ferromagnetic", "kind_of_order_is_decided_in_this_method": false}, "notes_on_the_results": {"notes": ["Where the gap without exact exchange is narrow or closed, as it is here, HSE06's electronic permittivity can be far off.", "The remaining notes are on the crystal's structure and ground state.", "The magnetic order is undecided, since the lowest states are too close to rank with confidence."]}, "run_times": {"this_property": ["HSE06 single point (28 atoms, 12 k-points, spin-polarised): 2.6 min on 16 vCPUs (Intel Xeon).", "HSE06 DFPT permittivity and Born charges with their ground state (28 atoms, 12 k-points, spin-polarised): 77 min on 32 vCPUs (Intel Xeon).", "Together these used 42 vCPU-hours."]}}